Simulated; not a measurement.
{"material": "amorphous Ge₈₆Ti₁₄ oxide", "nominal_atomic_percent": {"Ge": 28.67, "O": 66.67, "Ti": 4.67}, "how_its_cells_were_made": "The learned potential PET-MAD-S 1.6 cooled 6 melts of about 100 atoms (starting temperature 3300 to 3900 K) at 73 to 87 K/ps, with its pressure corrected to DFT's, to 45% of their starting temperature, and then to 300 K in a few ps. VASP, in r²SCAN+rVV10 without spin, then relaxed each glass's atoms and volume at 0 K. Springs kept the hot anions from pairing. So fast a quench leaves more disorder than a real glass has, and the composition may really crystallise or unmix.", "cell": "Number 3 of 6. One cell's values scatter about the glass's.", "atoms_in_the_cell": {"Ge": 28, "O": 66, "Ti": 5}, "structure": {"method": "A learned potential's quench, last relaxed in r²SCAN+rVV10 by our DFT code.", "cubic_cell_side_angstrom": 11.442, "positions_angstrom": {"Ge": [[1.92, 10.92, 3.91], [3.81, 11.14, 8.05], [4.49, 7.47, 0.52], [2.96, 8.08, 4.96], [4.7, 2.36, 9.13], [9.17, 3.43, 9.11], [9.24, 3.64, 0.65], [5.36, 0.62, 0.31], [0.38, 9.62, 10.19], [6.63, 7.21, 7.9], [9.71, 8.11, 0.45], [6.99, 2.7, 7.08], [5.61, 7.17, 3.64], [1.15, 4.02, 0.72], [10.26, 5.87, 5.23], [6.9, 9.42, 10.69], [5.66, 2.21, 3.11], [3.53, 6.59, 7.48], [1.36, 5.5, 3.41], [6.93, 10.13, 7.45], [9.77, 0.23, 8.59], [9.29, 1.08, 2.29], [3.31, 5.07, 10.03], [0.71, 10.85, 6.66], [3.18, 10.15, 11.07], [2.58, 2.64, 3.08], [8.75, 3.68, 3.58], [5.52, 5.08, 5.76]], "O": [[2.76, 0.93, 3.4], [2.53, 6.06, 8.8], [4.89, 7.37, 8.22], [6.65, 9.11, 8.98], [9.74, 8.23, 2.18], [9.64, 9.75, 4.37], [10.94, 3.79, 0.28], [1.01, 9.82, 2.92], [0.82, 0.14, 5.09], [4.59, 7.23, 2.25], [6.28, 1.96, 8.5], [9.18, 7.23, 5.28], [8.54, 9.17, 11.17], [7.36, 10.41, 5.63], [1.86, 3.93, 4.07], [9.67, 1.8, 9.35], [6.7, 5.92, 6.69], [9.89, 2.34, 3.38], [8.15, 3.79, 7.75], [11.32, 8.73, 0.15], [8.19, 11.13, 8.16], [7.15, 2.92, 3.73], [4.6, 1.84, 10.77], [3.56, 1.43, 8.18], [0.04, 9.22, 6.51], [7.05, 8.15, 3.66], [2.43, 7.72, 6.64], [4.25, 3.22, 3.0], [3.02, 9.79, 4.68], [11.44, 6.19, 6.46], [5.71, 3.38, 6.11], [2.13, 7.0, 3.89], [4.07, 11.0, 0.88], [2.03, 4.1, 10.66], [3.12, 8.46, 0.09], [1.54, 5.44, 1.67], [7.89, 1.6, 6.09], [10.44, 10.54, 9.7], [10.17, 7.58, 8.5], [4.27, 5.9, 11.23], [10.37, 11.23, 1.92], [5.99, 8.23, 0.13], [10.28, 4.76, 8.91], [3.86, 5.38, 6.27], [8.73, 4.57, 2.05], [8.0, 0.28, 3.15], [5.29, 10.78, 7.17], [6.08, 1.57, 1.56], [7.61, 6.53, 9.16], [11.1, 5.71, 3.7], [1.11, 8.57, 9.0], [9.63, 6.51, 11.24], [4.68, 7.76, 5.02], [5.51, 0.94, 4.31], [8.39, 4.01, 10.61], [4.41, 4.08, 9.09], [1.59, 10.75, 10.8], [9.12, 4.51, 5.06], [6.63, 11.11, 11.04], [8.85, 1.94, 0.85], [1.72, 2.59, 1.56], [10.98, 0.48, 7.35], [5.85, 5.47, 4.08], [2.28, 10.63, 7.39], [4.12, 10.37, 9.61], [7.34, 8.45, 6.81]], "Ti": [[0.29, 7.76, 7.54], [8.23, 8.69, 4.95], [10.6, 9.7, 2.86], [7.23, 0.56, 4.75], [9.39, 6.27, 9.44]]}}, "density": {"method": "The volume that VASP's r²SCAN+rVV10 gave after the learned potential's quench.", "known_error": "It was 4% from the measured density (root mean square) in 45 oxide glasses and dense films.", "g_per_cm3": 3.69}, "thermal_conductivity": {"method": "Calculated by the harmonic theory of Allen and Feldman, in r²SCAN+rVV10 without spin, by our plane-wave PAW DFT code. That relaxed the cell's atoms again at its volume, to 0.003 eV/Å, and found its force constants by perturbation theory, at 500 eV and Γ. They were interpolated to 4×4×4 wavevectors, with the long-ranged forces of the Born charges. A mode's diffusivity sums its couplings to the others by the heat flux, and we gave that sum's delta function a Gaussian's standard deviation of 1.1 meV, which is four spacings of the lower half of the modes. The modes have Bose–Einstein statistics, and the structure is frozen at every temperature. Anharmonicity, the long free paths of sound waves, any electrons' heat and a film's interfaces are left out.", "known_error": "It usually reads low, and it failed its check on films. For about 55 bulk oxide glasses at room temperature, it gave a median 0.8 of the measured value, and 0.65 to 1.1 for eight in ten. About a quarter of those were measured as diffusivities, which we multiplied by our own heat capacities. For 19 oxide and nitride films the median was 0.8 too, but that range was 0.5 to 1.6, and it predicted the changes between one laboratory's films no better than assuming none. In–Zn and In–Ga–Zn oxides read 0.45 to 0.75, and no oxide of Hf or Zr could be checked. Other temperatures are nearly unchecked, and the cold values can be much lower still, as Si₃N₄'s was at 100 K.", "at_300_k_w_per_m_k": 0.62, "along_x_y_and_z_at_300_k_w_per_m_k": [0.631, 0.632, 0.597], "by_temperature_w_per_m_k": {"100 K": 0.387, "150 K": 0.488, "200 K": 0.548, "250 K": 0.589, "300 K": 0.62, "400 K": 0.662, "500 K": 0.688, "600 K": 0.704}}, "dielectric_response": {"method": "Perturbation theory in r²SCAN+rVV10 by our DFT code, on a shifted 2×2×2 mesh, with the ions' part from the harmonic modes at Γ. One soft mode can dominate that part in a cell.", "known_error": "These weren't themselves checked against measurements. In 356 oxide cells both constants were a median 2% above those of a method in VASP, whose static constant erred by about 25% against measured oxides. That one was 1.6 to 1.8 times too high for five of nine films with much La or Zr, and only 0.4 to 0.6 of the four highest measured constants, those of Nb₂O₅, SrTa₂O₆, LaLuO₃ and a bismuth borate.", "electronic_dielectric_constant": 2.9, "static_dielectric_constant": 6.85, "mean_born_charges_e": {"Ge": 3.45, "O": -1.77, "Ti": 4.1}}, "run_times": ["r²SCAN+rVV10 relaxation, perturbation theory with a field and Allen–Feldman sums in our DFT code (99 atoms): 626 s on 16 vCPUs (AMD EPYC)."]}